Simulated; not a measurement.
{"material": "P-6m2 NbN(10-10) on Ccce AuSn₄(010)", "family": "joints between two conductors", "design": {"substrate": "AuSn4", "film": "NbN P-6m2", "fit": 1}, "method": "One abrupt interface between two stoichiometric slabs in vacuum, at 0 K, with the film strained to the substrate. Indices are on the axes of each space group's standard setting. Each crystal was relaxed beforehand in r²SCAN+rVV10 in VASP. The learned potential PET-MAD ranked its faces and endings, and with D3 chose the arrangement, and but for magnetic metals and some other magnets set the film's thinning and inner displacements and each slab's far face, which DFT holds as they are. r²SCAN+rVV10 in our DFT code (PAW, 480 eV, dipole correction) relaxed up to 6 Å on each side of the interface, and the same atoms of each slab alone, for up to three pairs of endings. The values are those of the pair with the highest work of separation less the cost of its two cuts, which is the potential's less what the bare slabs gain in DFT.", "check_against_measurements": {"summary": "The works were compared with published values for 30 pairs. The 6 pairs of solid elements, whose values rest on estimated surface energies, were 0.27 J/m² off (root mean square), but the 24 of a metal on a carbide, nitride or boride, mostly measured as liquid drops and then raised by 28% (the median by which the solid metals' calculated surface energies exceed their liquids' measured surface tensions), were 1.3 J/m² too high on average, and their differences hardly beat predicting none (1.15 against 1.26 J/m²). The work functions of 41 faces, nearly all of elements, were 0.31 eV off, and 0.11 eV too low on average. Works between other compounds, and the distance, are unchecked. About a fifth of the library was added after this comparison: most of its magnets, ordered alloys and semimetals, every crystal of over 24 atoms, and those with Pr, Nd or a noble gas.", "properties": {"work of separation": {"bar": "missed, with an error in a change of 1.18 J/m², against a bar of 0.45 and 1.44 for predicting no change", "least_change_taken_as_resolved": "1.45 J/m²"}, "contact potential": {"bar": "missed, with an error in a change of 0.41 eV, against a bar of 0.30 and 0.82 for predicting no change", "least_change_taken_as_resolved": "0.45 eV"}}}, "warnings": ["Nothing tests how far the two crystals would react in time, or whether this interface could be grown. Other faces, endings or oxygen contents can give very different values."], "caution": "Some of these results are doubtful; see the notes after them.", "substrate": {"formula": "AuSn4", "space_group": "Ccce", "lattice_lengths_A": [6.533, 11.803, 6.516], "face": "(010)", "cells_in_the_ending": 1, "outer_planes_before_relaxing": "Au, Sn₄ at 1.5 Å (the cut goes through a plane of Au₂, and leaves it partly filled, with Au)", "on_the_relaxed_bare_face": "each element's outermost atom lies at a depth of 0.0 Å for Au and 0.4 Å for Sn", "bare_work_function_eV": 4.36}, "film": {"formula": "NbN", "space_group": "P-6m2", "lattice_lengths_A": [2.948, 2.948, 2.873], "face": "(10-10)", "cells_in_the_ending": 1, "outer_planes_before_relaxing": "N, Nb at 0.9 Å, N at 2.6 Å", "on_the_relaxed_bare_face": "each element's outermost atom lies at a depth of 0.0 Å for N and 0.6 Å for Nb", "note": "The lattice lengths are the unstrained crystal's, and the bare levels the strained film's.", "bare_work_function_eV": 5.56}, "fit": "5 cells of NbN(10-10) on 1 of AuSn₄(010), with [1-21-6] along [001], in 42.6 Å² and 70 atoms; the film is strained by +1.5% and −1.0% in the plane and +0.0% along its normal", "values": {"work_of_separation_J_per_m2": 1.05, "shortest_distance_across_A": 2.26, "contact_potential_eV": 1.21}, "standard_errors": {}, "definitions": {"work_of_separation_J_per_m2": "The energy to part the interface into two relaxed slabs, with the film still strained.", "shortest_distance_across_A": "The shortest distance between an atom of the substrate and one of the film.", "contact_potential_eV": "The film's work function less the substrate's, on the bare faces that join."}, "search": ["the learned potential PET-MAD, with D3's dispersion, relaxed 32 placings, and has a work of separation of 1.22 J/m² for this one", "AuSn₄ ends, before relaxing and in one cell of its face, in Au, Sn₄ at 1.5 Å (the cut goes through a plane of Au₂, and leaves it partly filled, with Au)", "NbN ends, before relaxing and in one cell of its face, in N, Nb at 0.9 Å, N at 2.6 Å"], "other_endings": [], "bonding": "shortest distance across 2.26 Å (N–Sn, the film's atom first); contacts within 1.17 times their covalent radii and 0.7 Å of both atoms' shortest: N–Sn 9.4 per nm² at 2.26–2.41 Å", "structure": {"cell_A": [[6.516, 0.0, 0.0], [0.0, 6.533, 0.0], [0.0, 0.0, 35.84]], "symbols": "Au Sn Sn Sn Sn Sn Sn Sn Sn Au Au Sn Sn Sn Sn Sn Sn Sn Sn Au Nb N Nb N Nb N Nb N Nb N Nb N Nb N Nb N Nb N Nb N Nb N Nb N Nb N Nb N Nb N Nb N Nb N Nb N Nb N Nb N Nb N Nb N Nb N Nb N Nb N", "substrate_atoms": 20, "positions_from_the_learned_potential_A": [[6.51, 6.52, 6.64], [4.7, 4.67, 7.08], [1.81, 1.85, 7.08], [4.66, 1.82, 7.02], [1.85, 4.7, 7.02], [5.44, 5.46, 9.88], [1.08, 1.08, 9.88], [4.33, 2.19, 9.91], [2.18, 4.35, 9.91], [0.0, 3.27, 11.44], [3.26, 0.0, 11.44], [5.41, 1.08, 12.95], [1.1, 5.45, 12.96], [4.43, 4.43, 13.01], [2.23, 2.26, 13.14], [4.57, 0.88, 15.99], [6.14, 3.44, 16.06], [3.36, 4.65, 16.03], [0.81, 6.2, 16.03], [2.09, 2.15, 15.91], [4.06, 2.81, 29.2], [2.11, 2.16, 28.36], [3.41, 1.5, 26.68], [1.46, 0.85, 25.82], [4.06, 2.81, 24.12], [2.11, 2.16, 23.27], [3.41, 1.5, 21.56], [1.46, 0.85, 20.72], [2.76, 0.2, 19.01], [2.11, 2.15, 18.31], [5.37, 5.43, 29.2], [3.41, 4.77, 28.36], [4.72, 4.12, 26.68], [2.76, 3.46, 25.82], [5.37, 5.42, 24.12], [3.41, 4.77, 23.27], [4.72, 4.12, 21.56], [2.76, 3.47, 20.72], [4.06, 2.8, 19.0], [3.42, 4.77, 18.28], [0.15, 1.51, 29.2], [4.72, 0.85, 28.36], [6.02, 0.2, 26.68], [4.06, 6.08, 25.82], [0.16, 1.5, 24.12], [4.72, 0.85, 23.27], [6.02, 0.19, 21.56], [4.06, 6.08, 20.72], [5.37, 5.43, 19.01], [4.71, 0.85, 18.28], [1.46, 4.12, 29.2], [6.02, 3.46, 28.36], [0.81, 2.81, 26.68], [5.37, 2.16, 25.82], [1.46, 4.12, 24.12], [6.02, 3.47, 23.27], [0.81, 2.81, 21.56], [5.37, 2.16, 20.71], [0.16, 1.5, 19.0], [6.02, 3.46, 18.28], [2.76, 0.2, 29.2], [0.81, 6.08, 28.36], [2.11, 5.42, 26.68], [0.15, 4.77, 25.82], [2.76, 0.2, 24.12], [0.81, 6.08, 23.27], [2.11, 5.42, 21.56], [0.16, 4.77, 20.71], [1.46, 4.11, 19.0], [0.8, 6.08, 18.29]], "relaxed_positions_A": [[6.51, 6.52, 6.64], [4.7, 4.67, 7.08], [1.81, 1.85, 7.08], [4.66, 1.82, 7.02], [1.85, 4.7, 7.02], [5.44, 5.46, 9.88], [1.08, 1.08, 9.88], [4.33, 2.19, 9.91], [2.18, 4.35, 9.91], [0.0, 3.27, 11.44], [3.26, 0.0, 11.44], [5.44, 1.08, 12.95], [1.09, 5.45, 12.95], [4.42, 4.44, 12.99], [2.25, 2.28, 13.12], [4.55, 0.91, 15.95], [6.15, 3.43, 16.08], [3.36, 4.62, 16.03], [0.81, 6.21, 16.0], [2.09, 2.15, 15.93], [4.06, 2.8, 29.23], [2.11, 2.15, 28.39], [3.41, 1.49, 26.7], [1.46, 0.84, 25.84], [4.07, 2.8, 24.14], [2.11, 2.15, 23.29], [3.42, 1.49, 21.59], [1.46, 0.84, 20.74], [2.76, 0.19, 19.04], [2.11, 2.15, 18.4], [5.37, 5.41, 29.23], [3.41, 4.76, 28.39], [4.72, 4.11, 26.7], [2.76, 3.45, 25.84], [5.37, 5.41, 24.14], [3.42, 4.76, 23.29], [4.72, 4.11, 21.59], [2.77, 3.46, 20.74], [4.06, 2.79, 19.04], [3.42, 4.76, 18.34], [0.16, 1.49, 29.23], [4.72, 0.84, 28.39], [6.02, 0.19, 26.7], [4.06, 6.07, 25.84], [0.16, 1.49, 24.14], [4.72, 0.84, 23.29], [6.02, 0.19, 21.59], [4.07, 6.07, 20.73], [5.37, 5.42, 19.04], [4.71, 0.84, 18.34], [1.46, 4.11, 29.23], [6.02, 3.45, 28.39], [0.81, 2.8, 26.7], [5.37, 2.15, 25.84], [1.46, 4.11, 24.14], [6.02, 3.45, 23.29], [0.81, 2.8, 21.59], [5.37, 2.15, 20.73], [0.16, 1.49, 19.04], [6.03, 3.45, 18.33], [2.76, 0.19, 29.23], [0.81, 6.07, 28.39], [2.11, 5.41, 26.7], [0.15, 4.76, 25.84], [2.76, 0.19, 24.14], [0.81, 6.07, 23.29], [2.11, 5.41, 21.59], [0.16, 4.76, 20.73], [1.47, 4.1, 19.04], [0.8, 6.08, 18.34]], "largest_force_eV_per_A": 0.03}, "notes_on_the_results": {"warnings": ["The joined cell has rearranged, moving an atom of Au in AuSn₄ by 2.1 Å, and another search could end elsewhere."]}, "run_times": ["structure search with the learned potential PET-MAD and D3 (70 atoms): 152 s on 16 vCPUs (AMD EPYC).", "r²SCAN+rVV10 relaxation of a slab in our DFT code, 3 runs (20 to 70 atoms): 96 to 217 s each on 16 vCPUs (Intel Xeon).", "r²SCAN+rVV10 single point of a slab in our DFT code, 3 runs (20 to 70 atoms): 38 to 293 s each on 16 vCPUs (Intel Xeon)."]}